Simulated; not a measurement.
{"film": "amorphous Al₂O₃", "gas": "Kr", "method": "Plane-wave PAW DFT in VASP 6.6.1, at Γ, in fixed periodic cells with one neutral molecule or atom of the gas. The learned potential PET-MAD-S 1.6, with D3, proposed the sites and paths, and chose the optimiser's steps. Any structure here was then relaxed on r²SCAN+rVV10's own forces, with a cutoff of 400 eV and VASP's standard PAW datasets for most non-metals. Those settings also gave the vibrations, and leave multiple bonds such as N₂'s about 1% too long. Energies are single points at those structures, with more accurate datasets and a cutoff of 600 eV, in r²SCAN+rVV10, rev-vdW-DF2, PBE0-D3(BJ) and r²SCAN. The last lacks long-range dispersion, and any of them may prefer another site or path than the first's. Spin is assumed to be absent. Energies have no zero-point or thermal term, unless they say so.", "cells": "The film is modelled by 6 periodic cells, with no surface, which were chosen from 8 for a low energy and a wide gap. First the learned potential PET-MAD-S 1.6 quenched them from the melt at a median of about 60 K/ps, with springs to keep hot anions from pairing. r²SCAN, in an earlier build of our DFT code, then aged each by keeping whichever of over 100 local disturbances lowered it, and r²SCAN+rVV10 relaxed it to zero stress. This case tried 5 of them, with their atoms relaxed again in VASP.", "check_against_measurements": "This case has no verdict of its own. r²SCAN+rVV10's medians, with zero-point energy, were compared with measurements by marks that were set beforehand. Plain, melt-quenched amorphous SiO₂ passes, against silica glass. For He, Ne, H₂, O₂, Ar and N₂ the barriers to diffusion are off by 0.11 eV (14%) on average, and the permeabilities, at 200 to 1,000 °C, by a factor of 5. With Kr too, the permeabilities' activation energies are off by 0.16 eV (19%). Ar's barriers are too high, and O₂'s and N₂'s too low. SiO₂ of ordinary density that was built by bond switching is too open: its permeabilities are about 30 times too high, and their activation energies just miss their mark of 25%. A looser set of four barriers to diffusion, whose real films may differ from these cells, is off by 44%, and misses its mark of 35%. He's in amorphous ZrSiO₄ is within 1%, and water's is too low by under 10% in SiO₂ and by about a quarter in porous SiCOH, but H₂'s in hydrogenated carbon is six times too high. Against membranes that probably have pores or defects, with no mark, the activation energies of He and H₂ in SiC:H are six to eight times too high, and in the most methylated SiCOH, He's is about 20% too high and CO₂'s a third of the measured one. So a deposited film may pass a gas far more easily than these cells do.", "known_errors": "These are of the barrier to permeation in r²SCAN+rVV10, with percentages of the values' mean size. A case's cells scatter by 0.42 eV (37%) on average, as a standard deviation, so a median of five is itself rough. In cells of 22 films, nearly all of light elements, eight k-points or single points in a second code (our DFT code) each moved it by under 0.01 eV (under 1%) on average. Relaxing at the final settings moved it by 0.02 eV (1%), mostly through one cell that fell by a fifth. In the learned potential, eight copies of the cell with one molecule lowered it by 0.04 eV (3%) on average, and by up to 0.12 eV, in the 20 that converged. A harder search from another seed gave the same value, to 0.03 eV, in 24 of 28 cells, a lower one in two, a higher one in one, and no path in one. ", "film_alone": {"atoms_in_a_cell": {"Al": 44, "O": 66}, "density_g_per_cm3": 3.18, "median_gap_at_Γ_eV": {"r²SCAN+rVV10": 4.31, "rev-vdW-DF2": 3.71, "PBE0-D3(BJ)": 6.23, "r²SCAN": 4.39}}, "definitions": "A cell's path is the lowest that was found on which the gas can go on without end, in any one direction, through the periodic film. A window is a narrow place between two voids, and a top is a maximum of the energy along a path. The barrier to permeation is the highest top's energy minus the free gas's, and is negative where the whole path lies below that. The barrier to diffusion is that top's energy minus the cell's lowest site's, for a gas that has come to equilibrium among the sites. The gas has to stay whole, with no new covalent bond, though it may bind to a metal's ion, and H₂O, NH₃, HF and H₂ to any cation. Nothing here includes pinholes, cracks, grain boundaries, pores wider than a cell or transport after a reaction, any of which can carry far more in a real film. The potential searched the windows, dropping any hop in which the gas reacts, and it alone shows that a path joins up. DFT converged those of its tops that could be the highest, and their rivals, and then relaxed to both sides of the highest. A ring is a loop of the film's bonds at that top. The gas is followed in straight lines from the top to the minima on both sides, and may cross the smallest ring well before or after the top, which counts only if that ring is still whole. A larger ring is also named if one was found around the gas at the top. A top's lowest vibration is taken for the one along the path, and is left out. The gas's vibrations are harmonic, with the film held. One whose force constant is negative or under 0.05 eV/Å² is listed as soft, and is raised to that wherever it's used. The film's strain energy is that of its atoms as they stand, with the gas taken away, minus the relaxed film's. Two of the film's atoms count as bonded up to 0.33 Å beyond their covalent radii's sum, but not a metal to a metal, Si or Ge, nor two cations that only share an edge. A bond is listed as broken or made only if their distance also changes by more than 0.5 Å.", "cells_with_a_value": 5, "doubts": ["Some of these results are doubtful; see the notes after them."], "median_barrier_to_permeation_eV": {"r²SCAN+rVV10": 6.41, "rev-vdW-DF2": 6.29, "PBE0-D3(BJ)": 6.23, "r²SCAN": 6.81}, "methods_with_dispersion_agree_on_that": {"on_the_sign": true, "spread_eV": 0.18, "as_a_percent_of_r²SCAN+rVV10's": 3}, "median_barrier_to_diffusion_eV": {"r²SCAN+rVV10": 4.66, "rev-vdW-DF2": 4.55, "PBE0-D3(BJ)": 4.62, "r²SCAN": 4.68}, "r²SCAN+rVV10's_medians_with_the_gas's_zero-point_energy_eV": {"permeation": 6.44, "diffusion": 4.66}, "rough_permeability": {"about": "By transition-state theory at each cell's highest top alone: (kT/h) × (q_top/q_gas) × exp(−E/kT) × L²/(3V) ÷ RT. E is the barrier to permeation with no zero-point energy, L the path's repeat and V the cell's volume. q_top is the partition function of the gas's vibrations there, less the lowest, and q_gas the free ideal gas's in a unit volume, both from the bottoms of their wells. Every method takes r²SCAN+rVV10's vibrations. For a dilute gas, the flux through a film is this times the difference in pressure, divided by the thickness. It leaves out other paths and tops, tunnelling, the film's own motion and any change in the film on heating. It's therefore uncertain by a power of ten at best, and by many where the barrier is high, the film is cold or the cells differ.", "median_log10_of_mol_per_m_s_Pa": {"25 °C": {"r²SCAN+rVV10": -123.0, "rev-vdW-DF2": -120.9, "PBE0-D3(BJ)": -119.9, "r²SCAN": -129.6}, "200 °C": {"r²SCAN+rVV10": -82.8, "rev-vdW-DF2": -81.6, "PBE0-D3(BJ)": -80.8, "r²SCAN": -87.0}, "400 °C": {"r²SCAN+rVV10": -62.4, "rev-vdW-DF2": -61.7, "PBE0-D3(BJ)": -61.0, "r²SCAN": -65.3}}, "r²SCAN+rVV10's_in_each_cell": {"25 °C": [-119.0, -133.3, -123.0, -138.4, -109.4], "200 °C": [-80.5, -89.4, -82.8, -92.6, -74.3], "400 °C": [-60.9, -67.1, -62.4, -69.4, -56.5]}}, "by_cell": {"cell 1": {"search": "The potential tried 72 windows and relaxed 110 hops among 45 sites, in 39,600 force calls. The path repeats after 10.5 Å. DFT was run at 2 of its 10 tops, and at 2 of rival paths.", "highest_top": {"energy_above_the_free_gas_eV": {"r²SCAN+rVV10": 6.15, "rev-vdW-DF2": 6.26, "PBE0-D3(BJ)": 5.83, "r²SCAN": 6.48}, "r²SCAN+rVV10": {"it_is": "a converged saddle", "zero-point_energy_above_the_free_gas's_eV": 0.03, "gas's_wavenumbers_per_cm": [190, 260], "nearest_contacts_Å": "Kr···O 2.41, Kr···Al 2.49, Kr···O 2.58, Kr···O 2.60, Kr···Al 2.61, Kr···O 2.67", "gas's_Bader_charge": -0.07, "from_its_centre_to_the_untouched_film's_nearest_atom_Å": 1.26, "film's_largest_move_Å": "O 1.50", "film's_strain_energy_eV": 3.06, "part_of_that_which_stays_once_the_film_is_relaxed_without_the_gas_eV": 0.64, "film's_bonds_changed": {"broken": {"Al–O": 2}, "made": {"Al–O": 4}}, "film's_atoms_within_4_Å_of_that_centre": "O 1.04 2.17 0.21; Al 1.39 1.35 -1.56; O -1.50 -1.68 -1.25; O -0.93 -1.59 1.84; Al -2.04 -1.56 0.47; O 0.68 -0.23 -2.57; Al 0.95 -1.86 1.78; O 1.12 -0.32 2.68; O -2.92 0.00 0.52; Al 0.13 -2.15 -2.07; Al 1.45 1.86 1.87; O 0.97 -2.87 0.37; Al -0.71 -0.02 2.97; O -0.01 2.33 -2.04; O -0.08 1.68 2.90; Al -0.19 3.34 -0.44; O 2.82 -1.73 1.29; O 2.94 0.32 -1.98; O 3.10 1.20 1.71; O -1.35 3.50 0.96; O -2.52 0.08 3.09"}}, "barrier_to_diffusion_eV": {"r²SCAN+rVV10": 4.49, "rev-vdW-DF2": 4.55, "PBE0-D3(BJ)": 4.23, "r²SCAN": 4.44}, "the_step_across_that_top_in_r²SCAN+rVV10": {"gas's_move_Å": 6.3, "film's_largest_move_Å": 0.6, "smallest_ring_found_that_the_gas_passes_through": "Al₅O₅", "top_above_the_minima_on_its_two_sides,_at_the_relaxations'_settings_eV": [2.26, 3.53]}}, "cell 2": {"search": "The potential tried 70 windows and relaxed 191 hops among 62 sites, in 65,252 force calls. The path repeats after 10.6 Å. DFT was run at 2 of its 18 tops, and at 3 of rival paths.", "highest_top": {"energy_above_the_free_gas_eV": {"r²SCAN+rVV10": 7.01, "rev-vdW-DF2": 6.8, "PBE0-D3(BJ)": 6.88, "r²SCAN": 7.43}, "r²SCAN+rVV10": {"it_is": "a converged saddle", "zero-point_energy_above_the_free_gas's_eV": 0.02, "gas's_wavenumbers_per_cm": [130, 210], "nearest_contacts_Å": "Kr···O 2.57, Kr···Al 2.58, Kr···O 2.67, Kr···O 2.79, Kr···O 2.83, Kr···Al 2.93", "gas's_Bader_charge": -0.02, "from_its_centre_to_the_untouched_film's_nearest_atom_Å": 1.73, "film's_largest_move_Å": "Al 1.45", "film's_strain_energy_eV": 5.71, "part_of_that_which_stays_once_the_film_is_relaxed_without_the_gas_eV": 2.98, "film's_bonds_changed": {"broken": {"Al–O": 8}, "made": {"Al–O": 8}}, "film's_atoms_within_4_Å_of_that_centre": "O 0.42 -2.48 0.54; Al -1.48 1.96 0.79; O -1.12 2.24 -0.91; O -1.18 1.10 2.29; O 1.99 -1.16 -1.64; Al -0.47 1.56 -2.44; O 1.62 1.05 2.24; O -2.45 -1.69 0.15; O 2.52 1.68 -0.48; Al 1.81 -2.50 -0.53; Al -1.27 -2.94 0.07; O -0.82 0.05 -3.15; O -0.78 -2.63 -1.75; Al 2.55 0.54 -1.96; O 1.23 1.80 -2.45; Al 2.10 2.33 1.07; Al 0.24 -2.86 2.29; Al -0.29 0.28 3.65; Al -0.82 -1.69 -3.21; O 0.99 3.60 0.33; Al 1.56 3.21 -1.40; O -0.76 -1.65 3.40; O -3.17 1.97 1.19; O 3.11 -2.39 0.62"}}, "barrier_to_diffusion_eV": {"r²SCAN+rVV10": 4.66, "rev-vdW-DF2": 4.41, "PBE0-D3(BJ)": 4.62, "r²SCAN": 4.68}, "the_step_across_that_top_in_r²SCAN+rVV10": {"gas's_move_Å": 0.6, "film's_largest_move_Å": 2.2, "top_above_the_minima_on_its_two_sides,_at_the_relaxations'_settings_eV": [1.98, 2.38]}}, "cell 3": {"search": "The potential tried 70 windows and relaxed 168 hops among 70 sites, in 81,700 force calls. The path repeats after 17.9 Å. DFT was run at 5 of its 18 tops, and at 6 of rival paths.", "highest_top": {"energy_above_the_free_gas_eV": {"r²SCAN+rVV10": 6.41, "rev-vdW-DF2": 6.29, "PBE0-D3(BJ)": 6.23, "r²SCAN": 6.81}, "r²SCAN+rVV10": {"it_is": "the highest of a few structures that were relaxed across the path, as no saddle converged near the proposed one", "zero-point_energy_above_the_free_gas's_eV": 0.03, "gas's_wavenumbers_per_cm": [190, 240], "nearest_contacts_Å": "Kr···O 2.46, Kr···Al 2.52, Kr···O 2.54, Kr···O 2.59, Kr···O 2.64, Kr···O 2.73", "gas's_Bader_charge": -0.06, "from_its_centre_to_the_untouched_film's_nearest_atom_Å": 1.56, "film's_largest_move_Å": "O 1.19", "film's_strain_energy_eV": 3.47, "part_of_that_which_stays_once_the_film_is_relaxed_without_the_gas_eV": 0.27, "film's_bonds_changed": {"broken": {"Al–O": 3}, "made": {"Al–O": 4}}, "film's_atoms_within_4_Å_of_that_centre": "O -1.38 -1.82 -0.93; Al 0.66 2.29 0.84; O -1.22 2.23 -0.04; O 2.18 1.22 0.67; O 1.87 -1.71 -0.72; O -1.29 0.69 2.31; Al -2.36 1.18 0.95; Al 2.77 -0.15 -0.49; Al 0.23 -2.48 -1.43; Al -1.56 -0.80 -2.45; O 0.20 -1.33 -2.79; Al -0.85 -0.81 3.02; O 0.91 -1.06 2.96; Al -2.63 -1.95 0.35; O -2.04 -1.79 2.14; O -3.42 -0.18 0.55; O -2.98 0.19 -1.91; O 0.99 3.37 -0.50; O 2.70 0.28 -2.32; O 0.20 2.86 2.40; Al -0.66 3.49 -1.18; O 0.01 -3.51 1.42; O -1.27 0.70 -3.50; Al 1.16 -2.76 2.42; Al 1.78 -0.87 -3.38"}}, "barrier_to_diffusion_eV": {"r²SCAN+rVV10": 5.15, "rev-vdW-DF2": 4.85, "PBE0-D3(BJ)": 5.07, "r²SCAN": 5.18}, "the_step_across_that_top_in_r²SCAN+rVV10": {"gas's_move_Å": 4.8, "film's_largest_move_Å": 1.2, "smallest_ring_found_that_the_gas_passes_through": "Al₅O₅", "top_above_the_minima_on_its_two_sides,_at_the_relaxations'_settings_eV": [4.9, 1.28]}}, "cell 4": {"search": "The potential tried 70 windows and relaxed 224 hops among 66 sites, in 87,673 force calls. The path repeats after 10.4 Å. DFT was run at 6 of its 24 tops, and at 10 of rival paths.", "highest_top": {"energy_above_the_free_gas_eV": {"r²SCAN+rVV10": 7.3, "rev-vdW-DF2": 7.33, "PBE0-D3(BJ)": 6.98, "r²SCAN": 7.65}, "r²SCAN+rVV10": {"it_is": "a converged saddle", "zero-point_energy_above_the_free_gas's_eV": 0.03, "gas's_wavenumbers_per_cm": [160, 270], "nearest_contacts_Å": "Kr···Al 2.39, Kr···O 2.47, Kr···O 2.49, Kr···O 2.59, Kr···Al 2.64, Kr···O 2.69", "gas's_Bader_charge": -0.08, "from_its_centre_to_the_untouched_film's_nearest_atom_Å": 1.17, "film's_largest_move_Å": "Al 1.51", "film's_strain_energy_eV": 4.01, "part_of_that_which_stays_once_the_film_is_relaxed_without_the_gas_eV": 0.3, "film's_bonds_changed": {"broken": {"Al–O": 3}, "made": {"Al–O": 6}}, "film's_atoms_within_4_Å_of_that_centre": "Al -2.06 -1.03 0.65; O -0.84 -2.28 0.44; O 1.85 0.51 -1.59; O 1.08 2.14 0.99; Al 1.44 2.07 -0.77; O -2.46 0.75 -0.79; Al 0.71 -2.67 -0.40; O -2.25 0.32 1.79; Al 2.03 0.87 2.01; O 0.08 2.27 -2.01; O 1.86 -0.90 2.25; O -1.04 0.11 -2.93; Al -0.30 2.35 2.07; Al 0.67 0.63 -3.03; Al 3.06 -0.51 -0.69; O 3.13 0.66 0.59; Al -1.77 1.73 -2.14; O 2.46 -2.14 -0.51; O 0.42 -2.58 -2.05; O 0.43 1.04 3.21; O -1.77 2.77 1.15; Al -3.06 1.60 0.71; O -0.79 -1.93 3.00; Al 0.61 -1.01 3.54; Al -0.43 -3.37 1.97"}}, "barrier_to_diffusion_eV": {"r²SCAN+rVV10": 6.1, "rev-vdW-DF2": 5.98, "PBE0-D3(BJ)": 5.86, "r²SCAN": 6.07}, "the_step_across_that_top_in_r²SCAN+rVV10": {"gas's_move_Å": 2.4, "film's_largest_move_Å": 2.3, "smallest_ring_found_that_the_gas_passes_through": "Al₆O₆", "top_above_the_minima_on_its_two_sides,_at_the_relaxations'_settings_eV": [1.6, 1.92]}}, "cell 5": {"search": "The potential tried 72 windows and relaxed 138 hops among 53 sites, in 59,124 force calls. The path repeats after 14.9 Å. DFT was run at 3 of its 14 tops, and at 6 of rival paths.", "highest_top": {"energy_above_the_free_gas_eV": {"r²SCAN+rVV10": 5.6, "rev-vdW-DF2": 5.53, "PBE0-D3(BJ)": 5.4, "r²SCAN": 5.98}, "r²SCAN+rVV10": {"it_is": "a converged saddle", "zero-point_energy_above_the_free_gas's_eV": 0.03, "gas's_wavenumbers_per_cm": [170, 270], "nearest_contacts_Å": "Kr···O 2.44, Kr···O 2.55, Kr···Al 2.56, Kr···O 2.63, Kr···O 2.65, Kr···Al 2.66", "gas's_Bader_charge": -0.05, "from_its_centre_to_the_untouched_film's_nearest_atom_Å": 1.22, "film's_largest_move_Å": "Al 1.54", "film's_strain_energy_eV": 2.69, "part_of_that_which_stays_once_the_film_is_relaxed_without_the_gas_eV": 0.27, "film's_bonds_changed": {"broken": {"Al–O": 2}, "made": {"Al–O": 5}}, "film's_atoms_within_4_Å_of_that_centre": "O -2.40 0.04 0.44; O 1.41 1.02 -1.86; Al 2.46 0.19 -0.67; O 2.15 1.32 0.72; O 2.17 -1.51 0.12; Al -2.07 1.58 -0.54; Al -1.87 -1.55 1.16; O -0.24 -2.17 1.88; O -1.84 -2.24 -0.48; O -0.74 2.73 -1.08; Al 1.58 -2.00 1.72; O -2.30 0.71 -2.04; Al 1.86 1.13 2.43; Al -2.93 -0.81 -1.24; O 2.08 -0.60 2.75; Al 0.83 2.72 -2.05; Al 2.16 -2.44 -1.40; O 0.35 1.40 3.25; O 2.77 -0.99 -2.30; O 0.71 -3.45 -1.48; Al -0.97 -3.64 -1.09"}}, "barrier_to_diffusion_eV": {"r²SCAN+rVV10": 3.4, "rev-vdW-DF2": 3.35, "PBE0-D3(BJ)": 3.26, "r²SCAN": 3.38}, "the_step_across_that_top_in_r²SCAN+rVV10": {"gas's_move_Å": 3.5, "film's_largest_move_Å": 0.6, "smallest_ring_found_that_the_gas_passes_through": "Al₅O₅", "top_above_the_minima_on_its_two_sides,_at_the_relaxations'_settings_eV": [1.79, 0.91]}}}, "notes_on_the_results": {"doubts": ["Across cell 2's highest top the gas's centre moves only 0.6 Å, so there it only turns or shifts, and a lower path may avoid that.", "In cell 2, r²SCAN+rVV10 confirmed no saddle at 1 of the path's tops, and slid well aside and below the proposal there, so the value may be too low.", "In cell 2, r²SCAN+rVV10 failed at 1 of the proposed tops, which the path then had to avoid, so it may be too high.", "The search in cell 2 stopped at its limit, so a lower path is more likely to have been missed there.", "In cell 3, r²SCAN+rVV10 confirmed no saddle at 1 of the path's tops, and slid well aside and below the proposal there, so the value may be too low.", "The search in cell 3 stopped at its limit, so a lower path is more likely to have been missed there.", "The search in cell 4 stopped at its limit, so a lower path is more likely to have been missed there."]}, "run_times": ["r²SCAN+rVV10 relaxation and vibrations of the free gas, in VASP (1 atoms): 47 s on 16 vCPUs (AMD EPYC).", "single points in r²SCAN+rVV10, then rev-vdW-DF2, then r²SCAN, then PBE0-D3(BJ), in VASP, 16 runs (1 to 111 atoms): 177 to 1,920 s each on 16 vCPUs (AMD EPYC, Intel Xeon).", "r²SCAN+rVV10 relaxation of the film alone, in VASP, 13 runs (110 atoms): 95 to 854 s each on 16 vCPUs (AMD EPYC, Intel Xeon).", "the search for sites and paths with the learned potential PET-MAD-S 1.6, 5 runs (111 atoms): 6,356 to 11,310 s each on 16 vCPUs (AMD EPYC, Intel Xeon).", "r²SCAN+rVV10 relaxation of the gas at a site, in VASP, 12 runs (111 atoms): 114 to 229 s each on 16 vCPUs (AMD EPYC, Intel Xeon).", "r²SCAN+rVV10 search for the saddle at a top, in VASP, 45 runs (111 atoms): 213 to 2,408 s each on 16 vCPUs (AMD EPYC, Intel Xeon).", "r²SCAN+rVV10 relaxations from both sides of the highest top, in VASP, 5 runs (111 atoms): 1,022 to 1,610 s each on 16 vCPUs (AMD EPYC, Intel Xeon).", "single points in r²SCAN+rVV10, in VASP, 10 runs (110 atoms): 149 to 336 s each on 16 vCPUs (AMD EPYC, Intel Xeon).", "r²SCAN+rVV10 vibrations of the gas in the held film, in VASP, 10 runs (111 atoms): 260 to 463 s each on 16 vCPUs (AMD EPYC, Intel Xeon)."]}